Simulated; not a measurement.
{"formula": "Li2PbGeSe4", "space_group": "Cm", "property": "refractive index and optical absorption", "method": {"name": "r²SCAN with spin–orbit coupling, by independent particles, with the shift that would give HSE06's gap without the coupling, and without excitons, local fields or phonons", "program": "dft", "known_error": "In our tests it missed 15 measured gaps of compounds of Tl, Pb or Bi by 0.4 eV on average, mostly too low, and eight refractive indices were 4% too high."}, "notes": ["Each transition is smeared by 0.1 eV, which limits how well an onset is placed.", "The remaining notes are on the crystal's structure and ground state.", "Without spin–orbit coupling, the gap in r²SCAN of a compound of Pb, Bi or Po can be far wider than the real one, as it is in PbTe and Bi₂Te₃.", "With spin–orbit coupling a gap in r²SCAN is usually too narrow, so it needn't be nearer the real one than the gap without."], "caution": "Some of these results are doubtful; see the notes after them.", "structure": {"cell": {"a": 8.241, "b": 9.706, "c": 6.35, "beta": 129.83}, "sites": [["Li", "4b", 0, 0.2494, 0], ["Pb", "2a", 0.0315, 0, 0.5395], ["Ge", "2a", 0.4948, 0, 0.4884], ["Se", "2a", 0.1362, 0, 0.0839], ["Se", "2a", 0.5135, 0, 0.8754], ["Se", "4b", 0.1625, 0.3003, 0.5002]], "relaxed_in": "r²SCAN", "starting_structure": "a calculated one from the Open Quantum Materials Database"}, "values": {"refractive_index_at_long_wavelengths": 2.78, "electronic_permittivity": 7.72, "refractive_index_at_589_nm": 3.34, "refractive_index_at_589_nm_by_polarisation": {"at 58° from a": 3.19, "at 18° from c": 3.26, "along b": 3.57}, "birefringence_at_long_wavelengths": 0.115, "birefringence_at_589_nm": 0.378, "abbe_number": null, "onset_of_direct_absorption_at_1_per_μm_eV": 2.01, "onset_above_band_gap_eV": 0.18, "onset_of_direct_absorption_at_10_per_μm_eV": 2.53, "direct_absorption_at_589_nm_per_μm": 3.1, "efficiency_of_an_ideal_solar_cell_0.5_μm_thick_by_direct_absorption_percent": 19.6}, "ground_state": {"method": "r²SCAN", "program": "dft", "energy_above_hull_meV_per_atom": 0, "magnetic_order": "none"}, "notes_on_the_results": {"notes": ["Every transition is moved up by 0.52 eV, which without the coupling would make the least direct gap 2.58 eV, as in HSE06. The coupling narrows r²SCAN's least direct gap by 0.57 eV, to 1.49 eV, which the shift makes 2.01 eV. It narrows r²SCAN's band gap by 0.53 eV, and the same change turns the 2.36 eV in HSE06 into 1.83 eV.", "The absorption at 589 nm is rough: near that height above the edge, a sum on this k-mesh without the coupling can give over three times the converged absorption. The absorption that is given below without the coupling is the converged one.", "Some polarisation reaches 1 per μm at 2.01 eV, and at 2.19 eV all of them do, a spread of 0.18 eV. The first polarisation lies along b and the last at 12° from a, 90° apart.", "Up to 9 eV, the mean ε₂, smoothed by 0.1 eV, has peaks of 9.0 at 4.1 eV and 8.3 at 6.6 eV.", "Light of 589 nm lies above the direct gap, so the index there is the real part of a complex one, which we haven't tested and which can change fast with the wavelength. The mean index rises by 0.4522 from 656 to 486 nm, for an Abbe number of 5.2, which doesn't count, since the crystal absorbs at or near those wavelengths.", "Sunlight (AM1.5G) offers 18.7 mA/cm² above the band gap of 1.83 eV, of which a film 500 nm thick on a mirror, with no reflection at its front, absorbs 14.0 by direct transitions. With only the radiative loss of a perfect absorber with that gap, a film's efficiency would be 19.6%.", "Without the coupling, by the same functional and shift, absorption would reach 1 per μm at 2.68 eV, which is 0.32 eV above its band gap of 2.36 eV; the spread between polarisations would be 0.10 eV; the index at 589 nm would be 3.02; a film's efficiency would be 8.3%."]}, "run_times": {"this_property": ["r²SCAN single point (8 atoms, 60 k-points): 11 s on 4 vCPUs (Intel Xeon).", "HSE06 single point with band energies (8 atoms, 60 k-points, bands at 8 k-points): 25 s on 16 vCPUs (Intel Xeon).", "r²SCAN+SOC single point with band energies (8 atoms, 60 k-points, with a search for the band edges over many further k-points): 22 s on 16 vCPUs (Intel Xeon).", "r²SCAN+SOC single point with independent-particle optics (8 atoms, 90 k-points, 2,430-point k-mesh for the optics, 172 bands): 5.8 min on 16 vCPUs (AMD EPYC).", "r²SCAN single point with independent-particle optics (8 atoms, 90 k-points, 2,430-point k-mesh for the optics, 86 bands): 87 s on 16 vCPUs (Intel Xeon).", "r²SCAN single point with independent-particle optics (8 atoms, 90 k-points, 86 bands, k·p interpolation between the k-points): 76 s on 4 vCPUs (Intel Xeon).", "Together these used 2.2 vCPU-hours."]}}